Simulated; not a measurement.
{"formula": "Zr4Mn3Ir", "space_group": "P2/m", "property": "relaxed structure and formation energy", "method": {"name": "r²SCAN", "program": "dft", "known_error": "On magnetic metals in our tests, it missed measured formation enthalpies by 0.08 eV per atom and volumes by 2% on average. Its competing phases and elements may have used any of our builds. Put on one zero, their energies agreed within 0.13 meV per atom in nine of ten, but about one magnetic run in fifty ended in another state."}, "notes": ["A learned potential took the relaxation's first steps, and DFT finished it. No distortion of lower symmetry was looked for, except any that an order of spins or orbitals brings, so the crystal may be unstable against one.", "The values with spin–orbit coupling rest on a further run, with no atom moved and the spins started along c. All the others leave it out.", "The hull is built from a list of measured and predicted phases of these elements, in the same method. Most of those were relaxed by a learned potential and then loosely by DFT, which in a few left the potential's cell as it was.", "In our tests the cohesive energies of 22 transition metals missed by 0.4 eV per atom on average, and a compound carries its elements' errors in proportion.", "The states at the Fermi level are averaged over about 0.1 eV.", "A label such as Zr1 counts that element's sites, in the structure's order.", "The formation energy is relative to ω-Zr (lower in r²SCAN than its usual form), antiferromagnetic δ-Mn (lower in r²SCAN than its usual form) and fcc Ir.", "Our list of phases has no other structure of this formula, so none was compared.", "r²SCAN can give a metal moments that are too large, or that the real one lacks, and can choose the wrong order.", "r²SCAN's large moments on Mn made several metals' volumes over 5% too large in our tests."], "caution": "Some of these results are doubtful; see the notes after them.", "structure": {"cell": {"a": 4.874, "b": 3.146, "c": 9.664, "beta": 96.95}, "sites": [["Zr", "1a", 0, 0, 0], ["Zr", "1c", 0, 0, 0.5], ["Zr", "2m", 0.4488, 0, 0.2572], ["Mn", "1e", 0.5, 0.5, 0], ["Mn", "2n", 0.0783, 0.5, 0.7606], ["Ir", "1h", 0.5, 0.5, 0.5]], "relaxed_in": "r²SCAN", "before_relaxation": {"source": "a guess, made by putting other elements into a known structure and scaling its cell", "space_group": "Pmmm", "cell": {"a": 3.213, "b": 4.533, "c": 9.055}, "sites": [["Zr", "1a", 0, 0, 0], ["Zr", "1c", 0, 0, 0.5], ["Zr", "2r", 0, 0.5, 0.2467], ["Mn", "1f", 0.5, 0.5, 0], ["Mn", "2s", 0.5, 0, 0.2533], ["Ir", "1h", 0.5, 0.5, 0.5]]}}, "values": {"formation_energy_eV_per_atom": -0.257, "energy_above_hull_meV_per_atom": 126, "cohesive_energy_eV_per_atom": 5.2, "band_gap_eV": 0.0, "states_at_fermi_level_per_eV_per_atom": 0.73, "unenhanced_sommerfeld_coefficient_mJ_per_K2_per_mol_of_atoms": 1.72, "density_g_per_cm3": 8.15, "volume_Å3_per_atom": 18.39, "magnetic_order": "antiferromagnetic", "kind_of_order_is_decided_in_this_method": true, "net_moment_μB_per_formula_unit": 0.0, "formation_energy_with_spin_orbit_eV_per_atom": -0.255, "band_gap_with_spin_orbit_eV": 0.0, "states_at_fermi_level_with_spin_orbit_per_eV_per_atom": 0.73, "dimensions_of_bonding": 3, "is_polar": false, "nearest_neighbours_Å": {"Zr–Ir": 2.81, "Zr–Mn": 2.81}, "neighbours": {"Zr1": "8 Mn (4 at 2.86 and 4 at 2.90 Å) and 4 Zr (2 at 3.11 and 2 at 3.15 Å) [cuboctahedron]", "Zr2": "4 Ir at 2.90 Å, 4 Mn at 2.95 Å and 6 Zr (2 at 3.15, 2 at 3.35 and 2 at 3.40 Å)", "Zr3": "2 Ir at 2.81 Å, 6 Mn (2 at 2.81, 2 at 2.98 and 2 at 3.00 Å) and 5 Zr at 3.11 to 3.40 Å", "Mn1": "8 Zr (4 at 2.90 and 4 at 2.98 Å) and 4 Mn (2 at 2.90 and 2 at 3.15 Å) [cuboctahedron]", "Mn2": "8 Zr at 2.81 to 3.00 Å and 3 Mn (1 at 2.90 and 2 at 3.15 Å)", "Ir": "8 Zr (4 at 2.81 and 4 at 2.90 Å) and 2 Ir at 3.15 Å"}, "shortest_distances_of_other_pairs_Å": {"Mn–Ir": 3.44}, "lowest_mixture_of_other_formulas": [{"formula": "ZrMn2", "space_group": "P6_3/mmc", "share_of_atoms": 0.562, "formation_energy_eV_per_atom": -0.171, "structure_is_from": "the Materials Project"}, {"formula": "Zr2Ir", "space_group": "Pnma", "share_of_atoms": 0.375, "formation_energy_eV_per_atom": -0.765, "structure_is_from": "Alexandria"}, {"formula": "Zr", "share_of_atoms": 0.062}], "energy_above_that_mixture_meV_per_atom": 126}, "notes_on_the_results": {"notes": ["The crystal's relaxation began in space group Pmmm with 8 atoms in the primitive cell, and didn't keep that symmetry.", "Against the structure on which the magnetic orders were first compared, the lowest one's relaxation strains the crystal by up to 8.2% and shifts atoms by up to 0.38 Å."]}, "run_times": {"relaxation_and_ground_state": ["The learned potential PET-OMat, first guess at the structure, which DFT may not use (8 atoms): 7 s on 4 vCPUs (AMD EPYC).", "r²SCAN single point, 5 runs (8 atoms, spin-polarised): from 27 s (64 k-points) to 57 s (288 k-points, light settings) on 4 vCPUs (AMD EPYC), summing to 3.6 min.", "r²SCAN single point, 2 runs (16 atoms, 192 k-points, spin-polarised, light settings): 7.5 to 9.3 min each on 16 vCPUs (AMD EPYC).", "r²SCAN relaxation, 7 runs (spin-polarised): from 24 s (8 atoms, 288 k-points, 9 steps) to 75 s (16 atoms, 300 k-points, 5 steps) on 16 vCPUs (AMD EPYC), summing to 5.9 min.", "r²SCAN single point, 7 runs (spin-polarised): from 18 s to 29 s (both of those: 8 atoms, 288 k-points, light settings) on 4 vCPUs (AMD EPYC), summing to 2.6 min.", "r²SCAN single point, 20 runs (spin-polarised): from 14 s to 54 s (both of those: 16 atoms, 144 k-points, light settings) on 16 vCPUs (AMD EPYC), summing to 7.7 min.", "r²SCAN single point with band energies (16 atoms, 300 k-points, bands at 231 k-points, spin-polarised): 67 s on 16 vCPUs (AMD EPYC).", "r²SCAN single point with density of states (16 atoms, 81 k-points, 648-point k-mesh for the density of states, spin-polarised): 35 s on 16 vCPUs (AMD EPYC).", "r²SCAN+SOC single point with density of states (16 atoms, 81 k-points, 648-point k-mesh for the density of states): 2.5 min on 16 vCPUs (AMD EPYC).", "Together these used 9.6 vCPU-hours."]}}